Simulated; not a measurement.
{"material": "amorphous Ta₄₆Ti₃₈Ge₁₆ oxide", "family": "optical oxide films and glasses", "design": {"base": "Ta", "second": "Ge", "second_percent": 16, "third": "Ti", "third_percent": 38, "fourth": null, "fourth_percent": 0}, "nominal_atomic_percent": {"Ge": 4.95, "O": 69.04, "Ta": 14.24, "Ti": 11.76}, "method": "One cell of this glass, which learned potentials quenched from the melt and DFT then relaxed. One cell's values scatter about the glass's. Springs kept the hot anions from pairing. So fast a quench leaves more disorder than a real glass has, and the composition may really crystallise or unmix. VASP then calculated the cells in r²SCAN+rVV10 at one k-point, without spin. A cell counts as relaxed if no force is over 0.15 eV/Å. A learned potential proposes how the ions follow a strain or a field, and directions in which it slides are pinned. That can leave one cell's modulus a fifth too high. The moduli are Voigt's averages, an upper bound. Neighbours are counted within 1.32 times the cation's usual distance to its three nearest anions, and their means are over the cations. The mean bond length averages each kind of bond's median. The formation energy is from the elements' crystals and molecules, whose runs had their own cutoff and k-meshes, with no correction. The electrons' responses are plain r²SCAN's. The spectrum is of independent electrons on a finer mesh, with the empty bands raised by HSE06's shift. Tauc's line is fitted where α is 30,000 to 200,000 per cm, and no gap is given where it ends well below the cells' lowest transitions. The index is at 633 nm, from ε∞ in a finite field, with that spectrum's dispersion.", "check_against_measurements": {"summary": "Against measurements on dense films and bulk glasses of oxides and oxynitrides, this method's mean error, and its root-mean-square error in a change, were: density 1% low and 5% (45 cases); Young's modulus 18% low and 21% (29 cases); index 1% high and 3% (34 cases); dielectric constant κ 3% low and 37% (76 cases); Tauc gap 13% low and 23% (31 cases, and 1 with no value). Over amorphous materials of all sorts, they were 1% high and 2% for 50 bond lengths, and 1% high and 13% for 53 coordination numbers. No formation energy or thermal conductivity was compared.", "properties": {"density": {"bar": "met", "least_change_taken_as_resolved": "12%"}, "Young's modulus": {"bar": "missed, with an error in a change of 21% (23% among films), against a bar of 11% and 64% for predicting no change", "least_change_taken_as_resolved": "26%"}, "refractive index": {"bar": "missed, with an error in a change of 4.1% among films, against a bar of 3.5% and 19% for predicting no change", "least_change_taken_as_resolved": "7%"}, "dielectric constant κ": {"bar": "missed, with an error in a change of 37% (45% among films), against a bar of 15% and 90% for predicting no change", "least_change_taken_as_resolved": "57%"}, "Tauc gap": {"bar": "missed, with an error in a change of 23%, against a bar of 9% and 39% for predicting no change", "least_change_taken_as_resolved": "26%"}, "mean bond length": {"bar": "missed, with an error in a change of 2.7% among films, against a bar of 2% and 22% for predicting no change", "least_change_taken_as_resolved": "4%"}, "mean coordination number": {"bar": "missed, with an error in a change of 13% (15% among films), against a bar of 10% and 69% for predicting no change", "least_change_taken_as_resolved": "17%"}}}, "atoms_in_the_cell": {"Ge": 5, "O": 67, "Ta": 14, "Ti": 11}, "density_g_per_cm3": 5.614, "youngs_modulus_gpa": 74.053, "mean_coordination": 5.367, "mean_bond_length_angstrom": 1.921, "formation_energy_ev_per_atom": -2.89, "bulk_modulus_gpa": 58.806, "shear_modulus_gpa": 28.7, "failures": [], "structure_from_the_learned_potential": {"cubic_cell_side_angstrom": 11.046, "positions_angstrom": {"Ge": [[1.19, 9.585, 6.745], [2.478, 2.484, 8.537], [2.454, 8.039, 10.229], [7.575, 9.757, 6.459], [8.298, 6.292, 0.554]], "O": [[3.935, 2.406, 5.07], [10.224, 3.317, 10.642], [7.066, 5.077, 0.323], [2.51, 10.326, 7.58], [0.021, 9.135, 3.906], [10.71, 6.758, 5.129], [3.306, 7.426, 8.851], [9.977, 6.069, 0.107], [8.227, 6.886, 4.675], [5.528, 5.854, 2.65], [3.425, 7.927, 3.775], [1.247, 6.815, 10.605], [1.751, 8.338, 5.691], [10.466, 0.354, 9.09], [3.955, 10.619, 4.576], [10.879, 0.764, 0.875], [6.216, 7.476, 9.719], [3.55, 4.362, 2.912], [5.048, 0.713, 6.933], [5.289, 9.734, 9.054], [5.567, 7.173, 4.918], [8.322, 0.708, 1.981], [6.384, 10.069, 5.206], [1.963, 5.9, 3.784], [1.635, 8.04, 2.093], [9.076, 9.396, 5.696], [1.364, 5.08, 6.51], [10.912, 5.348, 8.627], [9.385, 2.009, 4.54], [7.147, 4.629, 6.212], [8.874, 6.415, 7.22], [3.675, 8.287, 0.423], [6.23, 2.998, 2.408], [7.828, 7.951, 0.559], [6.654, 10.262, 0.431], [0.065, 8.822, 7.892], [1.55, 9.506, 10.014], [8.001, 4.094, 3.9], [2.621, 10.574, 1.896], [3.393, 1.188, 9.229], [1.668, 3.488, 9.714], [3.554, 3.598, 7.701], [1.882, 2.365, 1.965], [5.582, 6.254, 7.398], [4.018, 5.108, 5.473], [7.784, 2.696, 7.832], [9.889, 2.04, 6.905], [8.281, 1.353, 10.175], [9.781, 4.45, 5.736], [8.774, 9.224, 9.459], [10.805, 4.344, 3.172], [7.84, 0.003, 7.571], [5.258, 9.237, 2.637], [0.506, 0.816, 3.709], [8.355, 5.849, 2.295], [8.714, 3.103, 1.756], [10.526, 8.859, 0.379], [8.238, 9.21, 3.016], [1.224, 4.882, 1.083], [6.199, 0.68, 3.267], [0.362, 10.988, 6.099], [10.41, 6.997, 2.785], [6.979, 8.322, 7.248], [1.569, 2.236, 6.977], [1.383, 3.086, 4.658], [6.936, 2.012, 5.155], [4.449, 8.877, 6.697]], "Ta": [[7.21, 6.48, 6.307], [5.07, 0.987, 5.065], [9.529, 5.457, 3.848], [1.688, 4.098, 2.723], [2.685, 3.847, 6.037], [10.666, 9.637, 9.566], [5.063, 7.798, 8.256], [4.07, 6.019, 3.864], [6.846, 10.193, 2.269], [7.717, 2.115, 3.203], [0.377, 4.741, 10.315], [8.283, 3.092, 6.064], [0.161, 1.658, 5.412], [9.376, 1.852, 0.529]], "Ti": [[7.134, 8.963, 10.225], [10.608, 5.742, 6.811], [0.163, 7.42, 1.101], [3.38, 8.986, 2.057], [4.822, 8.9, 4.953], [9.441, 8.464, 4.187], [1.225, 0.715, 2.095], [8.821, 1.252, 8.365], [1.175, 7.67, 4.063], [4.107, 10.864, 8.189], [6.804, 4.697, 2.138]]}}, "structure_relaxed_by_dft": {"cubic_cell_side_angstrom": 10.996, "positions_angstrom": {"Ge": [[1.212, 9.522, 6.769], [2.45, 2.501, 8.524], [2.423, 8.029, 10.181], [7.559, 9.72, 6.458], [8.184, 6.355, 0.572]], "O": [[3.928, 2.386, 5.033], [10.143, 3.323, 10.591], [7.006, 5.082, 0.27], [2.543, 10.262, 7.594], [0.075, 9.085, 3.882], [10.68, 6.744, 5.088], [3.25, 7.414, 8.786], [9.861, 6.109, 0.096], [8.203, 6.865, 4.648], [5.519, 5.82, 2.595], [3.414, 7.883, 3.773], [1.189, 6.826, 10.541], [1.779, 8.274, 5.715], [10.406, 0.398, 9.063], [3.929, 10.54, 4.543], [10.84, 0.739, 0.825], [6.211, 7.426, 9.69], [3.548, 4.316, 2.886], [5.003, 0.712, 6.912], [5.296, 9.679, 9.012], [5.573, 7.114, 4.87], [8.302, 0.663, 1.929], [6.362, 10.029, 5.208], [1.971, 5.856, 3.775], [1.651, 7.987, 2.084], [9.082, 9.354, 5.731], [1.372, 5.063, 6.454], [10.862, 5.365, 8.58], [9.353, 1.945, 4.498], [7.101, 4.602, 6.131], [8.844, 6.382, 7.164], [3.682, 8.231, 0.401], [6.161, 2.951, 2.441], [7.68, 8.019, 0.674], [6.558, 10.286, 0.374], [0.081, 8.77, 7.918], [1.544, 9.525, 10.026], [7.995, 4.012, 3.904], [2.655, 10.528, 1.863], [3.36, 1.215, 9.253], [1.64, 3.518, 9.684], [3.547, 3.587, 7.677], [1.86, 2.355, 1.908], [5.551, 6.2, 7.381], [4.051, 5.073, 5.451], [7.752, 2.737, 7.782], [9.853, 2.03, 6.86], [8.18, 1.366, 10.124], [9.759, 4.431, 5.698], [8.726, 9.187, 9.45], [10.749, 4.304, 3.139], [7.779, 0.03, 7.564], [5.261, 9.131, 2.629], [0.546, 0.795, 3.669], [8.277, 5.781, 2.275], [8.618, 3.076, 1.728], [10.45, 8.872, 0.435], [8.254, 9.184, 3.05], [1.194, 4.917, 1.081], [6.194, 0.596, 3.222], [0.397, 10.906, 6.074], [10.314, 6.966, 2.757], [6.957, 8.276, 7.239], [1.577, 2.217, 6.943], [1.389, 3.058, 4.627], [6.902, 1.958, 5.122], [4.431, 8.771, 6.642]], "Ta": [[7.166, 6.448, 6.27], [5.061, 0.957, 5.034], [9.469, 5.423, 3.823], [1.676, 4.074, 2.698], [2.703, 3.819, 5.994], [10.607, 9.634, 9.57], [5.029, 7.753, 8.22], [4.076, 5.97, 3.836], [6.845, 10.073, 2.198], [7.68, 2.05, 3.177], [0.335, 4.764, 10.283], [8.268, 3.085, 5.988], [0.182, 1.626, 5.38], [9.317, 1.829, 0.502]], "Ti": [[7.046, 8.971, 10.147], [10.589, 5.744, 6.777], [0.131, 7.408, 1.117], [3.381, 8.925, 2.036], [4.815, 8.852, 4.913], [9.433, 8.435, 4.206], [1.234, 0.691, 2.047], [8.759, 1.3, 8.33], [1.22, 7.636, 4.077], [4.099, 10.868, 8.223], [6.745, 4.621, 2.055]]}}, "run_times": ["melt and quench on the learned potential PET-MAD-S 1.6 (with VASP's single points, to correct its pressure), 6 runs (97 to 100 atoms): 6,905 to 25,436 s each on 4 vCPUs (AMD EPYC, Intel Xeon).", "r²SCAN+rVV10 relaxation in VASP, 6 runs (97 to 100 atoms): 609 to 13,563 s each on 16 vCPUs (AMD EPYC, Intel Xeon).", "r²SCAN response to a field in VASP, 4 runs (97 to 100 atoms): 1,129 to 2,723 s each on 16 vCPUs (AMD EPYC, Intel Xeon).", "r²SCAN+rVV10 force constants in VASP, 4 runs (97 to 100 atoms): 1,003 to 1,901 s each on 16 vCPUs (AMD EPYC, Intel Xeon).", "r²SCAN+rVV10 elastic constants in VASP, 6 runs (97 to 100 atoms): 1,782 to 2,396 s each on 16 vCPUs (AMD EPYC, Intel Xeon).", "HSE06 levels in VASP, 4 runs (97 to 100 atoms): 201 to 414 s each on 16 vCPUs (AMD EPYC, Intel Xeon).", "r²SCAN optical spectrum in VASP, 4 runs (97 to 100 atoms): 564 to 990 s each on 16 vCPUs (AMD EPYC, Intel Xeon)."]}